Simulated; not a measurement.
{"what": "Decomposition of AlH2I in the gas", "formula": "AlH2I", "about": "The first step by which one uncharged molecule falls into two, in the gas, which competes with atomic layer deposition. Routes of several steps, chains of radicals, reactions between molecules and those on surfaces weren't searched, and any of them can be far faster. The molecule is a precursor, a co-reactant or a possible by-product of a cycle that deposits a conductor, and may never have been made. Formulas show which atoms are joined, and no multiple bonds.", "method": {"program": "The DFT code, in Gaussian basis sets, with all electrons and scalar relativity (X2C), but for the values that are marked as in plane waves.", "search": "The learned potential OrbMol-v2 searched each species' shapes, conformers and spins. It also ranked the breaking of every bond outside a ring, and the usual eliminations, in which an atom or group moves through a ring of up to six to another that then leaves. It sought the saddles of up to six with low products. DFT followed the loss of each ligand from a metal, and what the potential found likeliest of the rest. Retro-ene steps, those that break two bonds of a ring, and most within one alkyl group weren't searched.", "structures": "The lowest few forms of each low spin, and the saddles, were relaxed in PBE0-D3(BJ), which also gave the harmonic vibrations. That used x2c-TZVPPall on C and H, and the energies' basis on other atoms.", "energies": "Single points on those structures, each with a search for lower electronic states, in x2c-TZVPPall (quadruple zeta from K on) with added diffuse functions, and with no counterpoise correction. Open shells are unrestricted, and so is a singlet where that lowers it. Each species has the spin that is lowest in ωB97M-V, which is the main method, and a saddle has the molecule's. ωB97M(2) is a double hybrid, which can fail badly for a partly filled d shell.", "CCSD(T)": "On restricted Hartree–Fock orbitals, in x2c-TZVPPall, plus MP2's change on going to x2c-QZVPPall with added diffuse functions. Hf to Hg instead have cc-pwCVTZ-PP and cc-pwCVQZ-PP, with core potentials. The valence is correlated, with any shells just under it. It isn't extrapolated to a complete basis.", "plane_waves": "Four functionals that are used on metals' surfaces are shown for comparison, and enter no rate. They are PAW single points on the same structures and spins, with 10 Å or more between periodic images, and cutoffs centred on 510 or 570 eV. RPBE has no dispersion, and optB88-vdW is close kin to rev-vdW-DF2, so their agreement shows little.", "thermal_terms": "An ideal gas of rigid rotors with unscaled harmonic vibrations, in one conformer. The entropy of modes under about 100 cm⁻¹ is damped by Grimme's formula. All the methods share these terms, and the spin–orbit shift.", "charges_and_bond_orders": "Intrinsic charges come from the DFT code's own form of intrinsic atomic orbitals, and bond orders are Wiberg–Mayer indices in similar orbitals.", "rates": "A channel with a saddle has transition-state theory's rate, with no tunnelling. One without is a rough ceiling, as no path was calculated: the equilibrium constant, times the rate at which its products would rejoin at every collision of hard spheres 5 Å across. That ceiling and kT/h cap every channel. A barrier to rejoining, a change of spin or the need to line up can make the real rate lower by powers of ten. Each is then slowed to 100 Pa of N2 by Lindemann and Hinshelwood's formula, with strong collisions and harmonic states. They're forward rates alone, and an error of 10 kJ/mol changes one 8-fold at 300 °C. The shared entropies' error can be tenfold too, and isn't in the spread."}, "check_against_measurements": "A check on 9 measured activation energies (of β-hydride elimination from alkyls of B, Al and Ga, and of the decay of SiH4, Si2H6 and GeH4) missed its marks, as only 5 gave a saddle in PBE0. With ωB97M-V added for such saddles, 9 of the same cases give one, and ωB97M-V is off by a mean of 10 kJ/mol (6.3%), and most on Si2H6, whose saddle lies under its products. Its changes between like molecules are 83% off, and too few are clear for a verdict. On 36 measured main-group bond enthalpies (nearly all to H, halogens or alkyls, and none of them to Ga or In), ωB97M-V is off by a mean of 10 kJ/mol (3.1%), and passes the marks that were set beforehand. Against 5 measured rates of silanes' and aluminium alkyls' eliminations at high pressure, the rates were off by a mean factor of 18.1 in ωB97M-V, 19.8 in PBE0-D3(BJ) and 86.0 in r²SCAN-D4. As free-energy barriers, in ωB97M-V, 8 differences between them of over 0.2 eV (0.68 on average) were 29% off, and 100% had the right sign. So ωB97M-V missed our pass mark (tenfold, with differences under 50% off and 85% right in sign). No transition metal's rate was checked, nor the slowing at low pressure.", "searched": {"starts_of_the_molecule": 20, "channels_ranked_by_the_learned_potential": 4, "saddles_sought": 2, "saddles_that_it_found": 2}, "doubts": ["Some of these results are doubtful; see the notes after them."], "channels": [{"reaction": "AlH2I → AlH + HI", "how": "H and I join and leave the same Al", "products_less_the_molecule": {"enthalpy_at_298_K_kJ_per_mol": {"ωB97M-V": 256.1, "PBE0-D3(BJ)": 268.3, "r²SCAN-D4": 283.8, "ωB97M(2)": 260.9, "CCSD(T)": 258.5}, "agreement": "They agree on its sign, and span 28 kJ/mol, or 11% of ωB97M-V's.", "the_same_in_plane_waves": {"rev-vdW-DF2": 248.4, "r²SCAN+rVV10": 284.7, "optB88-vdW": 251.6, "RPBE": 242.4}, "spin–orbit_shift_within_those_kJ_per_mol (self-consistent two-component PBE0's)": -0.5, "PBE0-D3(BJ)_entropy_at_298_K_and_1_bar_J_per_mol_K": 121}, "saddle": {"notes": "It's the lowest of 16 tries with the learned potential, refined in ωB97M-V. It was followed downhill to both sides in ωB97M-V. PBE0-D3(BJ) gave no saddle, so for this barrier the molecule's structure and vibrations are ωB97M-V's too.", "over_the_molecule": {"enthalpy_at_298_K_kJ_per_mol": {"ωB97M-V": 259.4, "PBE0-D3(BJ)": 236.2, "r²SCAN-D4": 235.1, "ωB97M(2)": 264.5, "CCSD(T)": 252.2}, "agreement": "They agree on its sign, and span 29 kJ/mol, or 11% of ωB97M-V's.", "the_same_in_plane_waves": {"rev-vdW-DF2": 207.2, "r²SCAN+rVV10": 234.5, "optB88-vdW": 211.4, "RPBE": 209.3}, "spin–orbit_shift_within_those_kJ_per_mol (self-consistent two-component PBE0's)": -1.7, "ωB97M-V_entropy_at_298_K_and_1_bar_J_per_mol_K": 12}, "in_ωB97M-V": {"imaginary_wavenumber_cm⁻¹": 659, "breaking": [{"bond": "Al–H", "length_Å": 1.728, "PBE0_order": 0.6}, {"bond": "Al–I", "length_Å": 3.019, "PBE0_order": 0.77}], "forming": [{"bond": "I–H", "length_Å": 1.907, "PBE0_order": 0.37}], "atoms_Å": "Al 0.000 0.000 0.000; H 1.541 -0.659 -0.420; H -1.416 -0.317 -0.659; I 1.422 -1.907 -1.859"}}, "forward_rate_at_300_°C": {"log10_per_s_in_100_Pa_of_N2": {"ωB97M-V": -12.3, "PBE0-D3(BJ)": -12.6, "r²SCAN-D4": -13.9, "ωB97M(2)": -12.7, "CCSD(T)": -11.8}, "in_ωB97M-V": {"at_high_pressure": {"log10_per_s": -10.0, "Arrhenius_energy_kJ_per_mol": 264, "log10_of_the_prefactor_per_s": 14.1}, "log10_of_the_share_of_10_Pa_of_this_reactant_that_this_step_alone_would_split_at_equilibrium": -6.5}}}, {"reaction": "AlH2I → AlI + H2", "how": "H and H join and leave the same Al", "products_less_the_molecule": {"enthalpy_at_298_K_kJ_per_mol": {"ωB97M-V": 60.4, "PBE0-D3(BJ)": 69.5, "r²SCAN-D4": 79.2, "ωB97M(2)": 62.8, "CCSD(T)": 65.8}, "agreement": "They agree on its sign, and span 19 kJ/mol, or 31% of ωB97M-V's.", "the_same_in_plane_waves": {"rev-vdW-DF2": 50.9, "r²SCAN+rVV10": 79.1, "optB88-vdW": 52.6, "RPBE": 47.9}, "spin–orbit_shift_within_those_kJ_per_mol (self-consistent two-component PBE0's)": -0.3, "PBE0-D3(BJ)_entropy_at_298_K_and_1_bar_J_per_mol_K": 105}, "saddle": {"notes": "It's the lowest of 16 tries with the learned potential, refined in PBE0-D3(BJ). It was followed downhill to both sides in PBE0-D3(BJ).", "over_the_molecule": {"enthalpy_at_298_K_kJ_per_mol": {"ωB97M-V": 301.3, "PBE0-D3(BJ)": 281.2, "r²SCAN-D4": 276.5, "ωB97M(2)": 311.8, "CCSD(T)": 292.8}, "agreement": "They agree on its sign, and span 35 kJ/mol, or 12% of ωB97M-V's.", "the_same_in_plane_waves": {"rev-vdW-DF2": 260.9, "r²SCAN+rVV10": 275.8, "optB88-vdW": 266.4, "RPBE": 260.5}, "spin–orbit_shift_within_those_kJ_per_mol (self-consistent two-component PBE0's)": -1.0, "PBE0-D3(BJ)_entropy_at_298_K_and_1_bar_J_per_mol_K": 8}, "in_PBE0-D3(BJ)": {"imaginary_wavenumber_cm⁻¹": 1326, "breaking": [{"bond": "Al–H", "length_Å": 1.811, "PBE0_order": 0.73}, {"bond": "Al–H", "length_Å": 1.584, "PBE0_order": 0.77}], "forming": [{"bond": "H–H", "length_Å": 1.414, "PBE0_order": 0.16}], "atoms_Å": "Al 0.000 0.000 0.000; H 1.165 0.894 1.060; H -0.232 1.105 1.110; I 1.762 -1.310 -1.130"}}, "forward_rate_at_300_°C": {"log10_per_s_in_100_Pa_of_N2": {"ωB97M-V": -15.8, "PBE0-D3(BJ)": -14.1, "r²SCAN-D4": -13.7, "ωB97M(2)": -16.7, "CCSD(T)": -15.1}, "in_ωB97M-V": {"at_high_pressure": {"log10_per_s": -13.9, "Arrhenius_energy_kJ_per_mol": 306, "log10_of_the_prefactor_per_s": 13.9}, "log10_of_the_share_of_10_Pa_of_this_reactant_that_this_step_alone_would_split_at_equilibrium": 0.0}}}, {"reaction": "AlH2I → AlHI + H", "how": "a ligand leaves the metal", "products_less_the_molecule": {"enthalpy_at_298_K_kJ_per_mol": {"ωB97M-V": 349.2, "PBE0-D3(BJ)": 323.6, "r²SCAN-D4": 326.8, "ωB97M(2)": 346.5, "CCSD(T)": 346.2}, "agreement": "They agree on its sign, and span 26 kJ/mol, or 7% of ωB97M-V's.", "the_same_in_plane_waves": {"rev-vdW-DF2": 332.5, "r²SCAN+rVV10": 326.1, "optB88-vdW": 333.0, "RPBE": 312.7}, "spin–orbit_shift_within_those_kJ_per_mol (self-consistent two-component PBE0's)": -0.4, "PBE0-D3(BJ)_entropy_at_298_K_and_1_bar_J_per_mol_K": 120}, "ceiling_on_the_forward_rate_at_300_°C": {"log10_per_s_in_100_Pa_of_N2": {"ωB97M-V": -19.4, "PBE0-D3(BJ)": -17.3, "r²SCAN-D4": -17.5, "ωB97M(2)": -19.2, "CCSD(T)": -19.2}, "in_ωB97M-V": {"at_high_pressure": {"log10_per_s": -14.9, "Arrhenius_energy_kJ_per_mol": 349, "log10_of_the_prefactor_per_s": 16.9}, "log10_of_the_share_of_10_Pa_of_this_reactant_that_this_step_alone_would_split_at_equilibrium": -10.7}}}, {"reaction": "AlH2I → AlH2 + I", "how": "a ligand leaves the metal", "products_less_the_molecule": {"enthalpy_at_298_K_kJ_per_mol": {"ωB97M-V": 348.7, "PBE0-D3(BJ)": 344.0, "r²SCAN-D4": 342.7, "ωB97M(2)": 354.8, "CCSD(T)": 351.8}, "agreement": "They agree on its sign, and span 12 kJ/mol, or 3% of ωB97M-V's.", "the_same_in_plane_waves": {"rev-vdW-DF2": 335.5, "r²SCAN+rVV10": 343.1, "optB88-vdW": 333.7, "RPBE": 317.6}, "spin–orbit_shift_within_those_kJ_per_mol (self-consistent two-component PBE0's)": -32.0, "PBE0-D3(BJ)_entropy_at_298_K_and_1_bar_J_per_mol_K": 121}, "ceiling_on_the_forward_rate_at_300_°C": {"log10_per_s_in_100_Pa_of_N2": {"ωB97M-V": -19.5, "PBE0-D3(BJ)": -19.1, "r²SCAN-D4": -19.0, "ωB97M(2)": -20.0, "CCSD(T)": -19.8}, "in_ωB97M-V": {"at_high_pressure": {"log10_per_s": -15.6, "Arrhenius_energy_kJ_per_mol": 347, "log10_of_the_prefactor_per_s": 16.0}, "log10_of_the_share_of_10_Pa_of_this_reactant_that_this_step_alone_would_split_at_equilibrium": -10.7}}}], "these_channels_together": {"conditions": "10 Pa of the vapour in 100 Pa of N2. In ωB97M-V at 300 °C the fastest is AlH2I → AlH + HI, which has the rate of its saddle. It's for single molecules, with no oligomer counted.", "fastest_of_them_at_300_°C": {"ωB97M-V": "AlH2I → AlH + HI", "PBE0-D3(BJ)": "AlH2I → AlH + HI", "r²SCAN-D4": "AlH2I → AlI + H2", "ωB97M(2)": "AlH2I → AlH + HI", "CCSD(T)": "AlH2I → AlH + HI"}, "log10_of_the_forward_rate_per_s": {"100 °C": {"ωB97M-V": -24.7, "PBE0-D3(BJ)": -25.3, "r²SCAN-D4": -26.8, "ωB97M(2)": -25.4, "CCSD(T)": -24.0}, "200 °C": {"ωB97M-V": -17.2, "PBE0-D3(BJ)": -17.6, "r²SCAN-D4": -18.7, "ωB97M(2)": -17.7, "CCSD(T)": -16.6}, "300 °C": {"ωB97M-V": -12.3, "PBE0-D3(BJ)": -12.6, "r²SCAN-D4": -13.5, "ωB97M(2)": -12.7, "CCSD(T)": -11.8}, "400 °C": {"ωB97M-V": -8.9, "PBE0-D3(BJ)": -9.1, "r²SCAN-D4": -9.8, "ωB97M(2)": -9.2, "CCSD(T)": -8.5}}, "spread_across_methods_in_powers_of_ten": {"100 °C": 2.8, "200 °C": 2.1, "300 °C": 1.7, "400 °C": 1.4}, "°C_at_which_the_forward_rate_reaches_0.01_per_s": {"ωB97M-V": 780, "PBE0-D3(BJ)": 790, "r²SCAN-D4": "over 800", "ωB97M(2)": "over 800", "CCSD(T)": 760}, "°C_at_which_AlH2I → AlH + HI_alone_would_split_1%_of_10_Pa_of_its_reactant_at_equilibrium": {"ωB97M-V": 660, "PBE0-D3(BJ)": 705, "r²SCAN-D4": 765, "ωB97M(2)": 680, "CCSD(T)": 670}}, "species": [{"species": "AlH2I", "spin_in_ωB97M-V": "singlet", "in_PBE0-D3(BJ)": {"ligands": [{"ligand": "H", "count": 2, "distances_Å": {"Al–H": [1.575]}, "summed_bond_order": 0.9, "intrinsic_charge_e": -0.22}, {"ligand": "I", "count": 1, "distances_Å": {"Al–I": [2.473]}, "summed_bond_order": 1.15, "intrinsic_charge_e": -0.21}], "centre's_charge_e": {"intrinsic": 0.65, "Bader": 2.2}, "dipole_moment_D": 1.02, "highest_filled_level_eV": -7.69, "orbital_gap_eV": 5.8, "zero_point_energy_kJ_per_mol": 36.2, "entropy_at_298_K_J_per_mol_K": 273, "atoms_Å": "Al 0.000 0.000 0.000; H 1.116 0.616 0.925; H -1.531 0.360 0.086; I 0.701 -1.647 -1.706"}}, {"species": "AlHI", "spin_in_ωB97M-V": "doublet", "in_PBE0-D3(BJ)": {"ligands": [{"ligand": "H", "count": 1, "distances_Å": {"Al–H": [1.602]}, "summed_bond_order": 0.91, "intrinsic_charge_e": -0.2}, {"ligand": "I", "count": 1, "distances_Å": {"Al–I": [2.496]}, "summed_bond_order": 1.2, "intrinsic_charge_e": -0.2}], "centre's_charge_e": {"intrinsic": 0.4, "Bader": 1.43}, "atoms_Å": "Al 0.000 0.000 0.000; H 1.083 0.692 0.956; I 0.902 -1.570 -1.718"}}, {"species": "H", "spin_in_ωB97M-V": "doublet"}, {"species": "AlH2", "spin_in_ωB97M-V": "doublet", "in_PBE0-D3(BJ)": {"ligands": [{"ligand": "H", "count": 2, "distances_Å": {"Al–H": [1.601]}, "summed_bond_order": 0.94, "intrinsic_charge_e": -0.22}], "centre's_charge_e": {"intrinsic": 0.43, "Bader": 1.45}, "atoms_Å": "Al 0.000 0.000 0.000; H 0.896 1.289 0.314; H -1.083 0.102 -1.176"}}, {"species": "I", "spin_in_ωB97M-V": "doublet"}, {"species": "AlH", "spin_in_ωB97M-V": "singlet", "in_PBE0-D3(BJ)": {"ligands": [{"ligand": "H", "count": 1, "distances_Å": {"Al–H": [1.665]}, "summed_bond_order": 0.94, "intrinsic_charge_e": -0.26}], "centre's_charge_e": {"intrinsic": 0.26, "Bader": 0.78}, "atoms_Å": "Al 0.000 0.000 0.000; H 0.126 -0.850 1.426"}}, {"species": "HI", "spin_in_ωB97M-V": "singlet", "in_PBE0-D3(BJ)": {"bond_lengths_Å": {"I–H": [1.61]}, "atoms_Å": "I 0.000 0.000 0.000; H -0.217 1.448 -0.671"}}, {"species": "AlI", "spin_in_ωB97M-V": "singlet", "in_PBE0-D3(BJ)": {"ligands": [{"ligand": "I", "count": 1, "distances_Å": {"Al–I": [2.556]}, "summed_bond_order": 1.24, "intrinsic_charge_e": -0.24}], "centre's_charge_e": {"intrinsic": 0.24, "Bader": 0.77}, "atoms_Å": "Al 0.000 0.000 0.000; I -1.262 1.997 -0.976"}}, {"species": "H2", "spin_in_ωB97M-V": "singlet", "in_PBE0-D3(BJ)": {"bond_lengths_Å": {"H–H": [0.74]}, "atoms_Å": "H 0.000 0.000 0.000; H -0.017 0.678 -0.309"}}], "relaxed_again_in_plane_waves": {"method": "From the same search, relaxed in rev-vdW-DF2 with the spin held, and with vibrations by finite differences. Its entropy is harmonic, at 1 bar, with softer modes raised to 50 cm⁻¹.", "species": [{"species": "AlH2I", "in_rev-vdW-DF2": {"spin": "singlet", "entropy_at_298_K_J_per_mol_K": 274, "wavenumbers_cm⁻¹_(imaginary_as_negative)": "338 452 550 746 1902 1924"}}]}, "notes_on_the_results": {"doubts": ["The DFT code warned of the saddle of AlH2I → AlI + H2 in ωB97M-V (changed spin), so that method's value is less sure.", "The DFT code warned of the saddle of AlH2I → AlI + H2 in ωB97M(2) (changed spin), so that method's value is less sure.", "The DFT code warned of the saddle of AlH2I → AlI + H2 in r²SCAN-D4 (changed spin, unstable start), so that method's value is less sure."]}, "run_times": ["search over shapes, conformers and spins, with the learned potential OrbMol-v2, 7 runs (2 to 4 atoms): 9 to 15 s each on 4 vCPUs (AMD EPYC, Intel Xeon).", "rev-vdW-DF2 relaxations and vibrations in plane waves, in the DFT code (4 atoms): 360 s on 8 vCPUs (AMD EPYC).", "single points in four functionals in plane waves, in the DFT code, 13 runs (1 to 4 atoms): 44 to 297 s each on 8 vCPUs (AMD EPYC).", "PBE0-D3(BJ) relaxations and vibrations, in the DFT code, 9 runs (1 to 4 atoms): 3 to 104 s each on 4 vCPUs (AMD EPYC).", "single points in four functionals, with PBE0's charges and bond orders, in the DFT code, 12 runs (1 to 4 atoms): 4 to 66 s each on 4 vCPUs (AMD EPYC).", "survey of the ways to fall apart, with the learned potential OrbMol-v2 (4 atoms): 25 s on 4 vCPUs (AMD EPYC).", "PBE0 single points without and with spin–orbit coupling, in the DFT code, 12 runs (1 to 4 atoms): 2 to 24 s each on 4 vCPUs (AMD EPYC).", "CCSD(T) in a triple-zeta basis, and MP2 in a quadruple-zeta one, in the DFT code, 12 runs (1 to 4 atoms): 2 to 19 s each on 4 vCPUs (AMD EPYC).", "search for a saddle point, with the learned potential OrbMol-v2, 2 runs (4 atoms): 41 to 42 s each on 4 vCPUs (AMD EPYC).", "PBE0-D3(BJ) saddle search and vibrations, in the DFT code, 2 runs (4 atoms): 132 to 161 s each on 4 vCPUs (AMD EPYC).", "ωB97M-V saddle search, relaxations and vibrations, in the DFT code (4 atoms): 329 s on 4 vCPUs (AMD EPYC)."]}